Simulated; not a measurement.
{"formula": "RbPbBiBr6", "space_group": "P-31c", "property": "effective masses", "method": {"name": "r²SCAN+rVV10 without spin–orbit coupling or phonons, as the bare bands' conductivity masses, averaged over each edge's carriers at 300 K", "program": "The DFT code and BoltzTraP2 26.3.1"}, "notes": ["A carrier's mass is the harmonic mean over directions.", "The distance to the next band is the least at one k-point, among the states within 0.1 eV of the edge.", "Spin–orbit coupling on its heavy atoms can change the masses markedly.", "Coordinates of k are in the reciprocal axes of the conventional cell.", "The remaining notes are on the crystal's structure and ground state.", "Without spin–orbit coupling, the gap in r²SCAN+rVV10 of a compound of Pb, Bi or Po can be far wider than the real one, as it is in PbTe and Bi₂Te₃.", "With spin–orbit coupling a gap in r²SCAN+rVV10 is usually too narrow, so it needn't be nearer the real one than the gap without."], "caution": "Some of these results are doubtful; see the notes after them.", "structure": {"cell": {"a": 7.629, "c": 14.049}, "sites": [["Rb", "2b", 0, 0, 0], ["Pb", "2c", "1/3", "2/3", 0.25], ["Bi", "2d", "2/3", "1/3", 0.25], ["Br", "12i", 0.0155, 0.3816, 0.6285]], "relaxed_in": "r²SCAN+rVV10", "starting_structure": "a calculated one from the Alexandria database"}, "values": {"electron_mass_mₑ": 0.73, "electron_masses_by_direction_mₑ": {"in the ab plane": 0.58, "along c": 1.6}, "electron_density_of_states_mass_mₑ": 0.73, "effective_density_of_conduction_states_at_300_K_per_cm3": 1.6e+19, "conduction_bottom_at": "Γ", "distance_to_the_next_conduction_band_eV": 0.07, "hole_mass_mₑ": 9.7, "hole_masses_by_direction_mₑ": {"in the ab plane": 17, "along c": 5.2}, "hole_density_of_states_mass_mₑ": 13, "effective_density_of_valence_states_at_300_K_per_cm3": 1.2e+21, "valence_top_at": "near k = (0.22, 0.16, 0.11)", "distance_to_the_next_valence_band_eV": 0.0}, "ground_state": {"method": "r²SCAN+rVV10", "program": "dft", "energy_above_hull_meV_per_atom": 37, "magnetic_order": "none"}, "notes_on_the_results": {"on_the_method": {"known_error": "We have no test on bands as narrow as its holes', whose masses depend strongly on the functional, and whose real carriers often hop as small polarons."}}, "run_times": {"this_property": ["r²SCAN+rVV10 single point with band energies, 6 runs (18 atoms, 18 k-points): from 6 s (bands at 12 k-points) to 58 s (bands at 320 k-points) on 16 vCPUs, summing to 2.7 min.", "r²SCAN+rVV10 single point with band energies (18 atoms, 18 k-points, bands at 1 k-point): 18 s on 4 vCPUs (Intel Xeon).", "BoltzTraP2, band interpolation and Boltzmann transport (18 atoms, 6 bands, 181 irreducible k-points): 4 s on 4 vCPUs (Intel Xeon).", "Together these used 44 vCPU-minutes."]}}